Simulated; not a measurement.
{"formula": "BiB3O6", "space_group": "P2_1/c", "property": "dielectric response", "method": {"name": "r²SCAN perturbation theory, at 0 K", "program": "dft", "known_error": "In our tests of r²SCAN on salts of Pb or Bi, without spin–orbit coupling, the static permittivity was typically 17% from the measured one and up to 68% (12 crystals), and no electronic permittivity under 10 was compared with a measurement."}, "notes": ["The indices and the reflectance, at normal incidence, hold well below the gap and above the vibrations, and the polarisability is by Clausius and Mossotti's relation. A single permittivity is a mean over directions, and the single index and the reflectance follow from the mean electronic permittivity. The principal indices are listed lowest first, and the birefringence is their spread.", "Tensors have x along a and y in the plane of a and b, and a Born tensor is that of the atom at its site's listed position, with a row for each direction of the field. An element's sites are numbered in the structure's order.", "The listed frequencies are harmonic, at Γ and transverse, with each degenerate set given once. Stability away from Γ wasn't calculated.", "The remaining notes are on the crystal's structure and ground state.", "With spin–orbit coupling a gap in r²SCAN is usually too narrow, so it needn't be nearer the real one than the gap without."], "structure": {"cell": {"a": 4.425, "b": 6.735, "c": 14.001, "beta": 95.59}, "sites": [["Bi", "4e", 0.2206, 0.2017, 0.069], ["B", "4e", 0.1216, 0.081, 0.3599], ["B", "4e", 0.1726, 0.6899, 0.7476], ["B", "4e", 0.3436, 0.7409, 0.088], ["O", "4e", 0.0635, 0.1816, 0.2672], ["O", "4e", 0.158, 0.5632, 0.0936], ["O", "4e", 0.233, 0.6187, 0.8406], ["O", "4e", 0.2338, 0.6306, 0.506], ["O", "4e", 0.3413, 0.1891, 0.4273], ["O", "4e", 0.346, 0.6393, 0.6763]], "relaxed_in": "r²SCAN", "starting_structure": "a calculated one from the Materials Project"}, "values": {"static_permittivity": 15.4, "electronic_permittivity": 3.6, "ionic_permittivity": 11.8, "refractive_index": 1.9, "principal_refractive_indices": [1.85, 1.916, 1.926], "birefringence": 0.076, "reflectance_below_the_gap": 0.096, "electronic_polarisability_Å3_per_formula_unit": 11.5, "static_permittivity_tensor": [[14.2, 0, -1.65], [0, 22.0, 0], [-1.65, 0, 9.91]], "electronic_permittivity_tensor": [[3.56, 0, -0.12], [0, 3.71, 0], [-0.12, 0, 3.54]], "born_charges_e": [{"site": "Bi", "mean": 4.41, "tensor": [[4.3, 0.15, -0.17], [0.02, 4.94, 0.23], [-0.12, 0.28, 4.0]]}, {"site": "B1", "mean": 2.55, "tensor": [[2.19, -0.01, 0.14], [0.24, 2.7, 0.14], [0.32, 0.16, 2.77]]}, {"site": "B2", "mean": 2.29, "tensor": [[1.83, -0.67, -0.35], [-0.92, 1.68, -0.27], [-0.57, -0.5, 3.36]]}, {"site": "B3", "mean": 2.49, "tensor": [[2.65, -0.4, -0.09], [0.41, 2.56, -0.38], [-0.32, 0, 2.26]]}, {"site": "O1", "mean": -1.76, "tensor": [[-1.32, 0.6, -0.03], [0.64, -1.66, 0.51], [-0.06, 0.62, -2.3]]}, {"site": "O2", "mean": -1.99, "tensor": [[-1.87, -0.22, 0.33], [-0.33, -2.85, 0.04], [0.4, -0.13, -1.25]]}, {"site": "O3", "mean": -1.97, "tensor": [[-1.57, -0.19, -0.01], [-0.11, -2.0, 0.24], [0.02, 0.42, -2.35]]}, {"site": "O4", "mean": -2.22, "tensor": [[-2.57, -0.12, -0.54], [0.03, -2.37, 0.13], [-0.42, 0.15, -1.71]]}, {"site": "O5", "mean": -1.99, "tensor": [[-2.42, -0.44, 0.1], [-0.36, -1.37, -0.76], [0.07, -0.59, -2.17]]}, {"site": "O6", "mean": -1.82, "tensor": [[-1.23, -0.01, 0.6], [0.24, -1.63, -0.08], [0.68, -0.05, -2.62]]}], "infrared_active_frequencies_cm-1": [51, 57, 91, 107, 114, 157, 158, 180, 190, 215, 218, 239, 241, 250, 320, 330, 351, 392, 395, 422, 452, 474, 494, 501, 524, 536, 574, 623, 627, 642, 645, 695, 708, 710, 731, 759, 762, 858, 879, 887, 893, 909, 937, 941, 947, 957, 973, 1006, 1007, 1027, 1030, 1119, 1151, 1313, 1355, 1373, 1387], "permittivity_that_each_adds": [0.09, 0.16, 2.6, 2.8, 2.47, 0.04, 0.88, 0.25, 0.12, 0.01, 0.24, 0.07, 0.02, 0.0, 0.09, 0.18, 0.0, 0.0, 0.04, 0.02, 0.1, 0.0, 0.01, 0.0, 0.01, 0.0, 0.01, 0.06, 0.0, 0.03, 0.0, 0.0, 0.0, 0.07, 0.01, 0.0, 0.02, 0.02, 0.05, 0.23, 0.01, 0.17, 0.03, 0.01, 0.0, 0.16, 0.1, 0.07, 0.17, 0.01, 0.07, 0.02, 0.0, 0.01, 0.12, 0.03, 0.04], "other_optical_frequencies_cm-1": [61, 64, 83, 86, 93, 107, 109, 130, 161, 168, 194, 203, 210, 222, 252, 264, 275, 322, 370, 377, 383, 387, 405, 473, 491, 492, 501, 530, 533, 581, 619, 621, 648, 650, 703, 709, 714, 730, 763, 764, 857, 867, 893, 912, 929, 931, 941, 942, 960, 973, 991, 1012, 1026, 1050, 1133, 1139, 1312, 1371, 1386, 1448], "highest_polar_longitudinal_frequency_cm-1": 1453}, "measured": ["Measured on BiB3O6 (monoclinic, C2): electronic permittivity 2.9 (single crystal, along b, 300 K, polarized IR reflectivity).", "Measured on BiB3O6 (monoclinic, C2): electronic permittivity 3.3 (single crystal, along c, 300 K, polarized IR reflectivity).", "Measured on Bi(BO2)3 (C2): highest zone-centre phonon 1484 cm⁻¹ (single crystal, 300 K, polarized infrared reflectivity).", "Measured on Bi(BO2)3 (C2): refractive index 1.8111 (at 589 nm, middle principal value).", "Measured on Bi(BO2)3 (C2): refractive index 1.7806 (at 589 nm, least principal value).", "Measured on BiB3O6 (C2): refractive index 1.919 (single crystal, greatest principal value).", "Measured on BiB3O6 (α, C2): static permittivity 12 (single crystal, 298 K, eps11 component, constant stress, impedance method).", "Measured on BiB3O6 (α, C2): static permittivity 13.8 (single crystal, 298 K, component eps33, constant stress).", "Measured on BiB3O6 (α, C2): static permittivity 13.8 (single crystal, 298 K, eps33 component, constant stress, impedance method)."], "ground_state": {"method": "r²SCAN", "program": "dft", "energy_above_hull_meV_per_atom": 6, "magnetic_order": "none"}, "notes_on_the_results": {"notes": ["Of the 11.8 that the ions add to the mean permittivity, 2.80 comes from the vibration at 107 cm⁻¹ (kinetic energy 49% O, 36% Bi and 15% B), 2.60 from that at 91 cm⁻¹ (66% Bi and 27% O) and 2.47 from that at 114 cm⁻¹ (48% Bi, 41% O and 11% B). The lowest vibration that adds 0.1 or more is at 57 cm⁻¹ (95% Bi), and adds 0.16. The polar vibrations' mean frequency, weighted by what each adds and taken over inverse squares, is 117 cm⁻¹.", "The lowest optical vibration's kinetic energy is 88% Bi, and the highest one's 69% B and 31% O.", "The structure's symmetry forbids piezoelectricity.", "The remaining notes are on the crystal's structure and ground state.", "The crystal lies 6 meV per atom above another structure of this formula, one from the Materials Project in space group Pca2_1.", "Without spin–orbit coupling, a wide gap in r²SCAN of an oxide of Bi is typically within about 10% of the measured edge of absorption."]}, "run_times": {"this_property": ["r²SCAN DFPT Γ-point phonons, permittivity and Born charges with their ground state (40 atoms, 30 k-points, further k-points of its own for the field's response): 2.2 min on 16 vCPUs (Intel Xeon)."]}}